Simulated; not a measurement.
{"formula": "Rb2SnI6", "space_group": "Fm-3m", "property": "Mössbauer parameters", "of": {"nucleus": "119Sn"}, "method": {"name": "r²SCAN+rVV10", "program": "dft", "known_error": "In our tests its isomer shifts missed 27 measured ones by 0.12 mm/s on average, and its splittings were typically a quarter off, and too large for tin(II)."}, "notes": ["The parameters are for atoms at rest. Velocities are for the γ ray of 23.87 keV.", "The isomer shift is against CaSnO₃ or SnO₂, from the density at the nucleus by a straight line that is fitted to the measured shifts of 27 sites. How well it ranks similar crystals hasn't been tested.", "The values leave out spin–orbit coupling.", "The remaining notes are on the crystal's structure and ground state.", "A real form can lie above another if it is made at high pressure or temperature. DFT can also misrank two forms, as r²SCAN puts rutile above anatase, and hcp Co above bcc.", "The ground state's two gaps alone don't show whether spin–orbit coupling has inverted the bands."], "caution": "The crystal's structure or ground state is in some doubt; see the notes after the results.", "values": {"sites": {"Sn": {"isomer_shift_mm_per_s": 1.43, "quadrupole_splitting_mm_per_s": 0}}}, "structure": {"cell": {"a": 11.505}, "sites": [["Rb", "8c", 0.25, 0.25, 0.25], ["Sn", "4a", 0, 0, 0], ["I", "24e", 0.2489, 0, 0]], "relaxed_in": "r²SCAN+rVV10", "starting_structure": "a measured one from the Crystallography Open Database"}, "ground_state": {"method": "r²SCAN+rVV10", "program": "dft", "energy_above_hull_meV_per_atom": 11, "magnetic_order": "none"}, "notes_on_the_results": {"notes": ["By Löwdin's projections, Sn's valence shell holds 1.31 s and 2.14 p electrons. These counts move charge from anions to cations, so they compare only between sites with like neighbours, and to about 0.03 electron. In a few test crystals an s electron was worth about +3.6 mm/s of shift, and a p electron −0.4.", "The remaining notes are on the crystal's structure and ground state.", "The crystal lies 11 meV per atom above another structure of this formula, one from Alexandria in space group P2_1/c.", "In r²SCAN+rVV10, a gap as narrow as this crystal's is often half the real one, or less."]}, "run_times": {"this_property": ["r²SCAN+rVV10 single point with electric field gradients (9 atoms, 5×5×5 k-mesh): 23 s on 4 vCPUs (Intel Xeon).", "r²SCAN+rVV10 single point (9 atoms, 5×5×5 k-mesh): 19 s on 4 vCPUs (AMD EPYC).", "Together these used 2.8 vCPU-minutes."]}}